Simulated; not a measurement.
{"formula": "Sc6InAl5", "space_group": "Immm", "property": "orbital make-up of the electronic states", "method": {"name": "r²SCAN, with Löwdin's projections of the states", "program": "our DFT code", "known_error": "In our tests on 61 crystals, our DFT code and VASP agreed within 0.05 eV on a centre and 1 point on a share nine times in ten, but another choice of orbitals often changes a share by 10 to 60% of itself, and typically moves a centre by 0.1 eV, or by 0.3 for an early metal's d and 0.7 for a metal's p."}, "notes": ["Our DFT code projects the states on free atoms' orbitals, made orthogonal by Löwdin's method, and our own script averages over energy, so counts and shares are approximate.", "A shell's centre is the mean energy of the middle 80% of its filled states, over all its element's atoms, and its marks are the means around their 10% and 90% points. Its count includes its share of the bonds, so a formally empty shell has one too.", "Energies are from the Fermi level, and states are counted down to −17 eV. A shell may have gaps between its marks, so its centre is a mean and needn't be a level. Weight in a distant band can pull a mark far out, and the centre too.", "Densities of states are of both spins, and are converged to about 5%, except beside narrow peaks and in dips. Those at the Fermi level are averaged over about 0.1 eV, so beside a steep edge they take in its tail.", "The rest of the states lies in shells that aren't named, such as most elements' outer s, or in no orbital, as between the atoms. Most metals' empty p shells aren't projected on, so their neighbours' counts and shares take in part of that weight.", "The d shell of Sc is wide enough to take in part of the neighbours' states, so its weight in the filled states and at the Fermi level can be too high.", "These states are calculated without spin–orbit coupling, which would split In 5p."], "values": {"filled_shells": {"Sc 3d": {"electrons_per_atom": 2.0, "centre_eV": -1.88, "lower_mark_eV": -5.0, "upper_mark_eV": -0.3}, "In 5s": {"electrons_per_atom": 1.1, "centre_eV": -6.47, "lower_mark_eV": -8.2, "upper_mark_eV": -3.7}, "In 5p": {"electrons_per_atom": 2.4, "centre_eV": -2.94, "lower_mark_eV": -6.2, "upper_mark_eV": -1.1}, "Al 3p": {"electrons_per_atom": 2.4, "centre_eV": -2.75, "lower_mark_eV": -5.9, "upper_mark_eV": -1.0}}, "states_at_the_fermi_level_per_eV_per_atom": 0.38, "mean_states_per_eV_per_atom_in_ranges_from_the_fermi_level": {"−1.5 to 0 eV": 0.48, "−0.3 to 0 eV": 0.4, "0 to 0.3 eV": 0.48, "0 to 1.5 eV": 1.12}, "shares_at_the_fermi_level_percent": {"Sc 3d": 75, "Al 3p": 11, "In 5p": 2, "the rest": 13}, "states_at_the_fermi_level_per_eV_per_atom_of_its_element": {"Sc 3d": 0.57, "In 5s": 0.018, "In 5p": 0.084, "Al 3p": 0.097}}, "structure": {"cell": {"a": 4.803, "b": 6.821, "c": 14.417}, "sites": [["Sc", "4g", 0, 0.2564, 0], ["Sc", "8l", 0, 0.247, 0.331], ["In", "2b", 0, 0.5, 0.5], ["Al", "2c", 0.5, 0.5, 0], ["Al", "4i", 0, 0, 0.1654], ["Al", "4j", 0.5, 0, 0.3332]], "relaxed_in": "r²SCAN", "starting_structure": "a calculated one from the Alexandria database"}, "ground_state": {"method": "r²SCAN", "program": "our DFT code", "energy_above_hull_meV_per_atom": 27, "magnetic_order": "none"}, "notes_on_the_results": {"notes": ["Within 1.5 eV of the Fermi level the density of states, per eV and atom and averaged over about 0.1 eV, is highest (1.55) at +1.10 eV. Within 1.5 eV of the Fermi level it is lowest (0.37) at −0.05 eV."]}, "run_times": {"this_property": ["Our DFT code, r²SCAN single point with density of states (12 atoms, 8×8×8 k-mesh, 15×15×15 k-mesh for the density of states): 41 s on 16 vCPUs (AMD EPYC)."]}}